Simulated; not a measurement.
{"what": "Modifying a surface, as before an etch: added S, on bare TiN(100)", "coverage": "1 S atom in the cell, which is 1.4 per nm², or 1/8 for each (1×1) cell of the unreconstructed face", "series": "The coverage changes, through 1, 2, 4, 6, 8 and 12 in the cell.", "method": "Plane-wave PAW DFT in our DFT code, with a smooth cutoff centred on 570 eV, a shifted 4×4 mesh, a dipole correction, and Gaussian smearing of 0.2 eV, extrapolated to zero. Slabs and gases were relaxed in r²SCAN+rVV10. RPBE and rev-vdW-DF2 are single points on the r²SCAN+rVV10 structures and lattice, and of those only rev-vdW-DF2 has dispersion. The cell keeps the untreated lattice, so a modified layer can be strained. Energies have no zero-point, thermal or spin–orbit terms, and none is a barrier. Each slab's energy had a search for lower electronic states, spin-polarised ones included. Each gas is the lowest of a few shapes, in each functional's own lowest spin, which needn't be the measured ground state.", "starting_surface": "Ti₃₂N₃₂, over 71.4 Å². The slab was cut from the bulk crystal, with 4 atomic layers. The lowest 2 are held at the bulk's places.", "search": "Basin hopping with short anneals, on the learned potentials PET-MAD-XS and PET-MAD-S (1.6), which have no spin, tried 5,257 structures, with the added atoms on the surface, in its bonds and beneath it. The lowest structures on like materials and with other added elements were also tried here, first on a learned potential. The surface's own atoms could move, but none was added or lost. A structure didn't count if a molecule had come off, if two like added atoms had bonded, if one lay among the held atoms, or if it stood over 6 Å above the starting top. DFT calculated 1 of them and relaxed 1, with PET-MAD-S choosing the optimiser's steps. DFT ranked them without spin, apart from the few that had a search for lower states. The lowest in this cell needn't be the real surface's form, nor one that it can reach.", "known_errors": "This surface's values haven't been checked against measurements. On elemental metals, r²SCAN+rVV10 overbound 14 measured adatoms by a mean 12% of their bonds (0.41 eV), and RPBE erred by 5%. Against nine measured enthalpies of reactions among main-group gases, the bare electronic energies were off by a mean 2% (0.16 eV) in r²SCAN+rVV10, 8% in RPBE, 5% in rev-vdW-DF2 and 2% in HSE06. Against four of tungsten's fluorides, which also lack spin–orbit coupling, r²SCAN+rVV10 overbound by a mean 7% (0.9 eV). Removal energies haven't been checked against measurements, and aren't etch rates. They can jump by several eV between coverages, with how well the hole heals. Of about 1,600 whose remaining atoms another calculation also reached, a fifth were over 10% lower with the rest in its lowest known form. RPBE's removal energies can be far below the others'. In one test each on Si, TiN and HfO₂, relaxing the slabs in RPBE at its own volume raised them by 1, 5 and 19% (up to 0.65 eV), which closed under a fifth of that difference. A second search, twice as hard and from another seed, ended over 0.05 eV a cell above or below the first in 3 of 78 plain overlayers, and in 33 of 76 rebuilt layers. Those 33 differed by a median 3% of the mean reaction energy (0.04 eV), and four by over 10%. On the same structures and one k-point, VASP differed from our DFT code by a mean 0.7% in both 173 reaction energies (0.01 eV) and 100 removal energies (0.03 eV). Lower structures can still have been missed. A rebuilt layer's shift of levels depends on the structure that its search ended in, which all the methods share. In 76 such layers a second search moved it by a mean 22% (0.24 eV) in r²SCAN+rVV10, and by up to 2 eV, with a change of sign. It moved 78 plain overlayers' shifts by a mean 4%, and seven of those by 0.05 to 0.5 eV. We relaxed six structures on this face again in r²SCAN+rVV10, on a slab with two more free layers. That raised their mean reaction energies by 1 to 5% (0.05 to 0.13 eV), and moved their changes of the work function by at most 4%.", "lowest_structure_in_r²SCAN+rVV10": "Back bonds broken in the cell: 1. Added atoms that lie beneath a neighbour: 0.", "reaction_energies_eV (negative is downhill)": [{"reaction": "1/2 S₂(g) → S(surface)", "mean_from_the_starting_surface": {"r²SCAN+rVV10": -1.77, "RPBE": -1.31, "rev-vdW-DF2": -1.5}, "methods_on_its_sign": "they agree"}, {"reaction": "S(g) → S(surface)", "mean_from_the_starting_surface": {"r²SCAN+rVV10": -4.2, "RPBE": -3.65, "rev-vdW-DF2": -3.96}, "methods_on_its_sign": "they agree"}, {"reaction": "H₂S(g) → S(surface) + H₂(g)", "mean_from_the_starting_surface": {"r²SCAN+rVV10": -0.95, "RPBE": -0.55, "rev-vdW-DF2": -0.73}, "methods_on_its_sign": "they agree"}], "taking_off_an_atom": {"about": "The energy to take one atom of the surface into the gas, alone or with ligands from within 5 Å. PET-MAD-S ranked up to 12 unlike atoms that have enough within that reach, mostly with only their own and the nearest others, and DFT relaxed what the easiest of those left behind. That had no further search, so each value is an upper bound on its reaction's energy in this cell. A lone atom was taken from a modified site. Bonds and moves are net changes, since a like atom can drop into the hole. Only these products were tried.", "from_this_surface": [{"leaves_as": "TiS(g)", "its_unpaired_electrons_in_r²SCAN+rVV10": 2, "energy_eV": {"r²SCAN+rVV10": 7.5, "RPBE": 6.37, "rev-vdW-DF2": 7.52}, "methods_on_the_sign": "they agree", "bonds_cut": {"Ti–N": 4}, "its_ligands": "It had 1 of its 1 ligand already.", "atoms_tried": 2, "largest_move_of_the_rest_Å": 0.09}], "from_the_starting_surface": [{"leaves_as": "Ti(g)", "its_unpaired_electrons_in_r²SCAN+rVV10": 4, "energy_eV": {"r²SCAN+rVV10": 8.52, "RPBE": 8.07, "rev-vdW-DF2": 9.17}, "methods_on_the_sign": "they agree", "bonds_cut": {"Ti–N": 5}, "atoms_tried": 1, "largest_move_of_the_rest_Å": 0.13}]}, "the_modified_layer": {"about": "All in r²SCAN+rVV10, as means over each group. For the surface's own atoms, two numbers are the values before and after the modification. Bonds are judged by distance. A back bond joins two of the starting surface's atoms, other than H and terminal groups, and counts as broken once it's 25% longer or another atom has gone into it. ICOHP (more negative for a stronger covalent bond, and not a bond energy) and the bond order ICOBI come from our DFT code's own, still provisional projection, and compare only between bonds of the same elements. Bader's charges are left out where their basins are in doubt. Löwdin's depend on the projection, and show only trends.", "added_atoms": [{"atoms": "1 S, bonded to 1 Ti", "height_over_those_Å": 2.13, "Bader_charge_e": -0.88, "Löwdin_charge_e": -0.5, "S–Ti": {"length_Å": 2.127, "ICOHP_eV": -6.8, "ICOBI": 1.88}}], "lowest_and_highest_added_atom_over_the_starting_top_Å": [2.52, 2.52], "mean_distance_to_the_nearest_like_added_atom_Å": {"S": 8.45}, "the_surface's_atoms": [{"atoms": "1 Ti, bonded to 1 S of the added atoms", "rise_Å": 0.55, "Bader_charge_e": [1.84, 1.88], "change_of_Löwdin_charge_e": -0.03, "back_bonds_an_atom": {"before": 5.0, "kept": 4.0, "broken": 1.0}, "kept_back_bonds": {"to": "N", "length_Å": [2.119, 2.174], "ICOHP_eV": [-3.38, -2.92], "ICOBI": [0.549, 0.457]}}], "broken_back_bonds_in_the_cell": 1}, "levels_eV": {"work_function_before_and_after": {"r²SCAN+rVV10": [2.8, 4.66], "RPBE": [2.63, 4.47], "rev-vdW-DF2": [3.19, 4.85]}, "its_change": {"r²SCAN+rVV10": 1.86, "RPBE": 1.84, "rev-vdW-DF2": 1.66}}, "other_structures": {"others_that_r²SCAN+rVV10_relaxed_to_within_0.01_to_0.2_eV_a_cell": 0}, "structure": {"about": "Relaxed in r²SCAN+rVV10, in Cartesian Å, and without its 32 deepest atoms.", "cell": [[8.449, 0.0, 0.0], [0.0, 8.449, 0.0], [0.0, 0.0, 26.0]], "added": ["S 4.19 4.21 10.90"], "others": ["Ti 4.22 4.22 8.77", "N 2.12 0.00 8.38", "N 0.00 2.12 8.38", "N 0.00 6.33 8.38", "N 6.33 0.00 8.38", "N 6.35 4.22 8.32", "N 4.22 6.35 8.32", "N 4.22 2.10 8.32", "N 2.10 4.22 8.32", "Ti 2.11 2.11 8.24", "Ti 6.33 6.33 8.24", "Ti 2.12 6.33 8.24", "Ti 6.33 2.12 8.24", "Ti 0.00 0.00 8.24", "Ti 4.22 0.00 8.23", "Ti 0.00 4.22 8.23", "N 4.22 0.00 6.25", "N 0.00 4.22 6.25", "N 2.11 2.11 6.24", "N 6.34 6.34 6.24", "N 2.11 6.34 6.24", "N 6.34 2.11 6.24", "N 0.00 0.00 6.24", "N 4.22 4.22 6.23", "Ti 0.00 6.34 6.22", "Ti 6.34 0.00 6.22", "Ti 0.00 2.11 6.22", "Ti 2.11 0.00 6.22", "Ti 6.28 4.22 6.21", "Ti 4.22 6.28 6.21", "Ti 4.22 2.16 6.21", "Ti 2.16 4.22 6.21"]}, "run_times": ["r²SCAN+rVV10 relaxation of the starting surface in our DFT code, with other functionals' single points (64 atoms): 906 s on 16 vCPUs (AMD EPYC).", "r²SCAN+rVV10 relaxations of a gas in our DFT code, with other functionals' single points, 6 runs (1 to 3 atoms): 29 to 1,907 s each on 8 vCPUs (AMD EPYC, AMD EPYC 9755).", "relaxations with the treatment undone, on the learned potential PET-MAD-S (1.6): 23 s on 32 vCPUs (AMD EPYC).", "r²SCAN+rVV10 relaxations of the surfaces that products leave behind, in our DFT code, with other functionals' single points, 2 runs (63 atoms): 399 to 679 s each on 32 vCPUs (AMD EPYC, AMD EPYC 9755).", "basin hopping on the learned potentials PET-MAD-XS and PET-MAD-S (1.6), 2 runs (65 atoms): 557 to 713 s each on 16 vCPUs (AMD EPYC, Intel Xeon).", "r²SCAN+rVV10 relaxations of a coverage's candidates in our DFT code, with other functionals' single points (65 atoms): 550 s on 32 vCPUs (AMD EPYC).", "relaxations with a learned potential, and not DFT, 2 runs (65 atoms): 1 s each on one shared H100.", "a look for atoms to remove, on the learned potential PET-MAD-S (1.6): 33 s on 32 vCPUs (AMD EPYC 9755)."]}